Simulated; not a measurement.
{"formula": "NaLiRuO3", "space_group": "C2/m", "property": "band gap", "method": {"name": "HSE06, without phonons or spin–orbit coupling", "program": "dft", "known_error": "In our one test on a magnet of a 4d or 5d metal HSE06's gap was about 2 eV wider than the measured one, and in 44 magnetic insulators of 3d metals it missed by 0.7 eV on average."}, "notes": ["Whether the gap is direct is judged in the zone of the magnetic cell, which is twice as large as the crystal's primitive cell and folds its bands.", "The remaining notes are on the crystal's structure and ground state.", "r²SCAN can choose the wrong magnetic order, or give one to a crystal that really has none."], "caution": "The crystal's structure or ground state is in some doubt; see the notes after the results.", "values": {"band_gap_eV": 2.17, "gap_type": "indirect", "least_direct_gap_eV": 2.23}, "structure": {"cell": {"a": 5.217, "b": 9.211, "c": 5.326, "beta": 107.59}, "sites": [["Na", "4g", 0, 0.3419, 0], ["Li", "2a", 0, 0, 0], ["Li", "2d", 0, 0.5, 0.5], ["Ru", "4h", 0, 0.1651, 0.5], ["O", "4i", 0.2027, 0, 0.7221], ["O", "8j", 0.2487, 0.329, 0.7081]], "relaxed_in": "r²SCAN", "starting_structure": "a calculated one, made by putting other elements into a structure from the Materials Project or the Crystallography Open Database and relaxing it with the learned potential PET-OMat"}, "ground_state": {"method": "r²SCAN", "program": "dft", "energy_above_hull_meV_per_atom": 6, "band_gap_eV": 0.72, "magnetic_order": "antiferromagnetic"}, "notes_on_the_results": {"notes": ["The remaining notes are on the crystal's structure and ground state.", "The ground state leaves out spin–orbit coupling, which is strong on Ru, and can change or remove the moments, and with them the order and any gap."]}, "run_times": {"this_property": ["HSE06 single point with band energies (24 atoms, 32 k-points, bands at 3 k-points, spin-polarised): 30 s on 16 vCPUs (AMD EPYC)."]}}